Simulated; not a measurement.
{"formula": "CaRu2SiAs", "space_group": "I4mm", "property": "relaxed structure and formation energy", "method": {"name": "r²SCAN", "program": "dft", "known_error": "On compounds other than oxides and halides in our tests, it missed measured formation enthalpies by 0.06 eV per atom and volumes by 1.6% on average. Its competing phases and elements may have used any of our builds. Put on one zero, their energies agreed within 0.13 meV per atom in nine of ten, but about one magnetic run in fifty ended in another state."}, "notes": ["A learned potential took the relaxation's first steps, and DFT finished it. No distortion of lower symmetry was looked for, except any that an order of spins or orbitals brings, so the crystal may be unstable against one.", "The hull is built from a list of measured and predicted phases of these elements, in the same method. Most of those were relaxed by a learned potential and then loosely by DFT, which in a few left the potential's cell as it was.", "In our tests the cohesive energies of 22 transition metals missed by 0.4 eV per atom on average, and a compound carries its elements' errors in proportion.", "The states at the Fermi level are averaged over about 0.1 eV.", "Our list of phases has no other structure of this formula, so none was compared."], "structure": {"cell": {"a": 4.177, "c": 9.927}, "sites": [["Ca", "2a", 0, 0, 0], ["Ru", "4b", 0, 0.5, 0.2475], ["Si", "2a", 0, 0, 0.6387], ["As", "2a", 0, 0, 0.3714]], "relaxed_in": "r²SCAN", "before_relaxation": {"source": "a calculated one from the Open Quantum Materials Database", "space_group": "I4mm", "cell": {"a": 4.212, "c": 9.961}, "sites": [["Ca", "2a", 0, 0, 0], ["Ru", "4b", 0, 0.5, 0.2466], ["Si", "2a", 0, 0, 0.6365], ["As", "2a", 0, 0, 0.3716]]}}, "values": {"formation_energy_eV_per_atom": -0.788, "energy_above_hull_meV_per_atom": 8, "cohesive_energy_eV_per_atom": 5.23, "band_gap_eV": 0.0, "states_at_fermi_level_per_eV_per_atom": 0.55, "unenhanced_sommerfeld_coefficient_mJ_per_K2_per_mol_of_atoms": 1.29, "density_g_per_cm3": 6.62, "volume_Å3_per_atom": 17.32, "magnetic_order": "none", "dimensions_of_bonding": 3, "is_polar": true, "nearest_neighbours_Å": {"Ru–Si": 2.35, "Ru–As": 2.42, "Ca–As": 3.22}, "neighbours": {"Ca": "4 As at 3.22 Å, 8 Ru (4 at 3.22 and 4 at 3.26 Å) and 4 Si at 3.26 Å [1 more As at 3.69 Å]", "Ru": "2 Si at 2.35 Å, 2 As at 2.42 Å and 4 Ru at 2.95 Å", "Si": "4 Ru at 2.35 Å, 1 As at 2.65 Å and 4 Ca at 3.26 Å [1 more Ca at 3.59 Å]", "As": "4 Ru at 2.42 Å, 1 Si at 2.65 Å and 4 Ca at 3.22 Å"}, "lowest_mixture_of_other_formulas": [{"formula": "RuSi", "space_group": "P2_13", "share_of_atoms": 0.4, "formation_energy_eV_per_atom": -0.66, "structure_is_from": "the Materials Project"}, {"formula": "Ca4As3", "space_group": "Pbam", "share_of_atoms": 0.28, "formation_energy_eV_per_atom": -1.372, "structure_is_from": "the Materials Project"}, {"formula": "CaRu2As2", "space_group": "I4/mmm", "share_of_atoms": 0.2, "formation_energy_eV_per_atom": -0.736, "structure_is_from": "the Materials Project"}, {"formula": "Ru", "share_of_atoms": 0.12}], "energy_above_that_mixture_meV_per_atom": 8}, "notes_on_the_results": {"notes": ["Through its 4 As, Ca shares edges with 4 Ca, and corners with 4 Ca (Ca–As–Ca 133°). That count leaves out Ru and Si.", "The formation energy is relative to fcc Ca, hcp Ru, diamond Si and black As (not its usual form).", "No lower state came from starting with parallel or opposed spins."]}, "run_times": {"relaxation_and_ground_state": ["The learned potential PET-MAD, first guess at the structure, which DFT may not use (5 atoms): 11 s on 4 vCPUs (AMD EPYC).", "r²SCAN single point, 13 runs: from 6 s (5 atoms, 400 k-points, light settings) to 23 s (10 atoms, 216 k-points, spin-polarised, light settings) on 4 vCPUs (AMD EPYC), summing to 2.8 min.", "r²SCAN relaxation (5 atoms, 512 k-points, 5 steps): 13 s on 4 vCPUs (AMD EPYC).", "r²SCAN relaxation (5 atoms, 1,125 k-points, 4 steps): 8 s on 16 vCPUs (AMD EPYC).", "r²SCAN single point with band energies (5 atoms, 512 k-points, bands at 284 k-points): 24 s on 4 vCPUs (AMD EPYC).", "Together these used 16 vCPU-minutes."]}}